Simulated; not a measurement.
{"formula": "GdPd3", "space_group": "Pm-3m", "property": "relaxed structure and ground state", "method": {"name": "vdW-DF2", "program": "VASP 6.6.1", "in_general": "The crystal is relaxed with density functional theory in VASP, a plane-wave PAW code, using vdW-DF2, a nonlocal van der Waals functional, with spin. DFT starts from a learned potential's guess (PET-MAD or PET-OMat) where that lies near the starting structure, and from the starting structure too where the guess goes far. A few collinear magnetic orders are tried wherever a moment survives, and the relaxation keeps the starting symmetry unless such an order lowers it. All this is at 0 K, for perfectly ordered crystals, without zero-point energy, spin–orbit coupling or a Hubbard U. VASP gives the energies, forces and stresses, and our own optimiser moves the atoms and the cell, with the stress corrected for the finite cutoff."}, "caution": "Some of these results are doubtful; see the notes after them.", "structure": {"cell": {"a": 4.287}, "sites": [["Gd", "1a", 0, 0, 0], ["Pd", "3c", 0, 0.5, 0.5]], "relaxed_in": "vdW-DF2", "starting_structure": "a measured one from the Crystallography Open Database", "before_relaxation": {"space_group": "Pm-3m", "cell": {"a": 4.08}, "sites": [["Gd", "1a", 0, 0, 0], ["Pd", "3c", 0, 0.5, 0.5]]}}, "values": {"volume_Å3_per_atom": 19.69, "density_g_per_cm3": 10.05, "formation_energy_eV_per_atom": -0.892, "band_gap_eV": 0.0, "magnetic_order": "ferromagnetic", "net_spin_moment_μB_per_formula_unit": 7.09, "largest_atomic_spin_moment_μB": 6.94}, "measured": ["Measured at an unlisted temperature: a = 4.080 Å (Pramana, Journal of Physics 22, 329, 1984; COD 1522422). The relaxed volume is 16.0% larger."], "notes_on_the_results": {"notes": ["Relaxed GdPd₃: space group Pm-3m, 4 atoms in the primitive cell, 19.69 Å³ per atom, 10.05 g/cm³", "Neighbours: Gd has 12 Pd at 3.03 Å [cuboctahedron]. Pd has 4 Gd at 3.03 Å and 8 Pd at 3.03 Å [cuboctahedron].", "Formation energy: −0.892 eV per atom, from hcp Gd (space group P6_3/mmc, antiferromagnetic in vdW-DF2, unlike the real metal) and fcc Pd (space group Fm-3m, ferromagnetic in vdW-DF2, unlike the real metal).", "Magnetism: undecided, since the lowest states are too close to rank with confidence. One has opposed spins and no net moment, and the results here are for another, which is ferromagnetic, with a net moment of 7.09 μB per formula unit (μ₀M = 1.049 T). The moments within atomic spheres, whose radii are about 0.4 of each atom's shortest bond and so grow with it, are Gd 6.94 μB.", "No state is clearly lower than this one, of those found from four collinear starts. On the structure relaxed from parallel spins, rougher runs with fewer k-points give the states these energies in meV per Gd, by the share of Gd–Gd pairs that are opposed: all at 4.29 Å, −1.6; 2/3 at 4.29 Å, −0.9; parallel, 0; 1/3 at 4.29 Å, +1.2. With the full k-points, and relaxed only where that promised a gain, the best other state lies 2.0 meV per Gd lower. That is within these runs' error, and here parallel spins are shown.", "Band gap (vdW-DF2): none, so it is a metal. The density of states at the Fermi level, averaged over about 0.1 eV, is 0.30 per eV per atom. Its spin polarisation is 5%, in favour of the minority spin."]}, "run_times": {"this_calculation": ["VASP, vdW-DF2 single point, 7 runs (spin-polarised): from 28 s (4 atoms, 54 k-points, light settings) to 4.2 min (4 atoms, 432 k-points, light settings) on 16 vCPUs, summing to 19 min.", "The learned potential PET-OMat, finite-difference Hessian to precondition DFT's relaxation, 3 runs (4 atoms): 8 to 11 s each on 4 vCPUs (AMD EPYC), summing to 28 s.", "VASP, vdW-DF2 relaxation, 3 runs (4 atoms, spin-polarised): from 1.9 min (256 k-points, 3 steps) to 11 min (1,372 k-points, 5 steps) on 16 vCPUs, summing to 20 min.", "VASP, vdW-DF2 single point with band energies (4 atoms, 1,458 k-points, bands at 68 k-points, spin-polarised): 5.5 min on 16 vCPUs (AMD EPYC).", "Together these used 12 vCPU-hours."]}}